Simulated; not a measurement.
{"formula": "Sc11Nb3O24", "space_group": "P1", "property": "point defect", "of": {"defect": "Fe on Sc's site", "site": ["Sc", "1a", 0.5347, 0.2833, 0.176]}, "method": {"name": "HSE06 supercell at one k-point, with the atoms held where r²SCAN left them after a search in PBEsol, and corrected for its size", "program": "VASP 6.6.1, with our DFT code for the band gap and the permittivities, and pydefect 0.10.1 for the correction", "known_error": "Twelve levels of V to Ni in five semiconductors, none an oxide or halide, lay 0.2 eV too near the valence band on average and up to 0.75."}, "notes": ["The remaining notes are on the crystal's structure and ground state.", "In a wide-gap oxide of Ti, V, Nb, Ta, Mo or W, the gap in r²SCAN is typically 0 to 15% below the measured edge of absorption, by our tests."], "caution": "Some of these results are doubtful; see the notes after them.", "structure": {"cell": {"a": 7.866, "b": 7.887, "c": 7.921, "alpha": 71.33, "beta": 72.25, "gamma": 72.31}, "sites": [["Sc", "1a", 0, 0, 0], ["Sc", "1a", 0.02, 0.7955, 0.6767], ["Sc", "1a", 0.1776, 0.3567, 0.8835], ["Sc", "1a", 0.2123, 0.1602, 0.5556], ["Sc", "1a", 0.3159, 0.971, 0.2177], ["Sc", "1a", 0.4994, 0.4954, 0.4864], ["Sc", "1a", 0.5347, 0.2833, 0.176], ["Sc", "1a", 0.6789, 0.8613, 0.3817], ["Sc", "1a", 0.7099, 0.6495, 0.0634], ["Sc", "1a", 0.8231, 0.4649, 0.7112], ["Sc", "1a", 0.8914, 0.1789, 0.3511], ["Nb", "1a", 0.0995, 0.5815, 0.2858], ["Nb", "1a", 0.3928, 0.6759, 0.8419], ["Nb", "1a", 0.6062, 0.0791, 0.7762], ["O", "1a", 0.0194, 0.2416, 0.7842], ["O", "1a", 0.0208, 0.3498, 0.4033], ["O", "1a", 0.0982, 0.1642, 0.1095], ["O", "1a", 0.1123, 0.9897, 0.4583], ["O", "1a", 0.1904, 0.8041, 0.1544], ["O", "1a", 0.2032, 0.8935, 0.7818], ["O", "1a", 0.2502, 0.5063, 0.0333], ["O", "1a", 0.2794, 0.5882, 0.6887], ["O", "1a", 0.3298, 0.4332, 0.3643], ["O", "1a", 0.3787, 0.2137, 0.6912], ["O", "1a", 0.4371, 0.0641, 0.3713], ["O", "1a", 0.4749, 0.1511, 0.0073], ["O", "1a", 0.52, 0.7443, 0.285], ["O", "1a", 0.5157, 0.8382, 0.8952], ["O", "1a", 0.588, 0.6626, 0.6169], ["O", "1a", 0.6056, 0.4887, 0.9466], ["O", "1a", 0.6918, 0.3027, 0.6441], ["O", "1a", 0.6911, 0.4024, 0.2686], ["O", "1a", 0.742, 0.9841, 0.5552], ["O", "1a", 0.7774, 0.0793, 0.1919], ["O", "1a", 0.8303, 0.9384, 0.8685], ["O", "1a", 0.8809, 0.7072, 0.1903], ["O", "1a", 0.9333, 0.5636, 0.8676], ["O", "1a", 0.9698, 0.6586, 0.5079]], "relaxed_in": "r²SCAN", "starting_structure": "a calculated one from the Materials Project"}, "values": {"stable_charges": null, "transition_levels": null}, "ground_state": {"method": "r²SCAN", "program": "our DFT code", "energy_above_hull_meV_per_atom": 8, "magnetic_order": "none"}, "notes_on_the_results": {"notes": ["Charges from +3 to −3 were calculated, in a supercell of 114 atoms whose images lie 9.3 Å apart. There, at one mean-value k-point, away from Γ, VASP relaxed 42 defect structures with PBEsol, and then, with r²SCAN, the best at each charge that the defect held. A relaxation stops, often at its first step in the second functional, once it is predicted to gain under 4 meV more in the first or 8 meV in the second, and that gain is counted. One that runs out of steps may have up to 50 meV left. The size correction (after Kumagai and Oba) uses a static permittivity of 25 to 35 by axis. Of three sites it is on the one that is lowest at a charge of −1, by 0.12 and 0.21 eV in PBEsol. Its other charges were started only there, and on another site its levels may differ. Of the eleven sites that Sc has, only three were calculated.", "VASP then ran HSE06 on seven of the defect's structures and on the perfect cell, with the atoms held. Those are the states that were stable in r²SCAN or might become so, with any other spin that lay lowest in PBEsol but that neither of the two could hold, and the hybrid hasn't tested any other charge. The valence-band top is the perfect cell's highest level, moved by r²SCAN's step from its k-point to the true top, and the gap of 4.8 eV is HSE06's by our DFT code.", "Its levels in HSE06 aren't settled, since not every run finished soundly.", "Counting from the valence-band top, the study from r²SCAN's energies, in the same gap, has (+3/+2) at 0.51 eV; (+2/+1) at 1.10 eV; (+1/0) at 1.56 eV; (0/−1) at 3.53 eV; (−1/−2) at 4.20 eV.", "These further numbers aren't settled. By HSE06's own states, at +3, +2, +1, 0 and −1, (+3/+2) lies 0.31 eV above the valence-band top, (+2/+1) lies 0.44 eV above the valence-band top, (+1/0) lies 0.96 eV above the valence-band top and (0/−1) lies 1.49 eV below the conduction-band bottom."]}, "run_times": {"this_property": ["Our DFT code, r²SCAN single point (38 atoms, 3×3×3 k-mesh): 71 s on 4 vCPUs (AMD EPYC).", "Our DFT code, HSE06 single point with band energies (38 atoms, 12 k-points, bands at 3 k-points): 5.1 min on 16 vCPUs (Intel Xeon).", "Our DFT code, r²SCAN single point with band energies (38 atoms, 60 k-points, bands at 4 k-points): 29 s on 16 vCPUs (AMD EPYC).", "Our DFT code, r²SCAN DFPT Γ-point phonons, permittivity and Born charges with their ground state (38 atoms, 3×3×3 k-mesh, further k-points of its own for the field's response): 4.9 min on 16 vCPUs (AMD EPYC).", "pydefect, finite-size charge corrections, 50 runs: 2 to 4 s each on 4 vCPUs, summing to 2.2 min.", "Its runs, timed or not, include those on the perfect crystal, and the semilocal search for the defect's structures."]}}